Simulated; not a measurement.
{"formula": "AgMgNiF6", "space_group": "C2/c", "property": "surface energy and band edges", "of": {"face": "(0 0 1)", "terminations": ["3 F, with MgNi at 1.07 Å beneath it as cut", "Ag, with 3 F at 1.31 Å beneath it as cut"]}, "method": {"name": "r²SCAN+U (U = 2.4 eV on Ni) on a slab, with HSE06 for the band edges that are marked so", "program": "dft", "known_error": "Magnets with a gap are untested, and on ten faces of other crystals ionisation energies were on average 0.8 eV too low in r²SCAN and 0.4 eV off in HSE06, and up to 1.7 and 1.1 too low. No slab in those tests had a U."}, "notes": ["The slab was started in the crystal's magnetic order, and no other was tried at the face.", "The band edges are the crystal's own, and leave out the face's states in the gap, which either side may hold.", "The moments are sizes, for each element's outermost atoms, however deep those lie. Each is within a sphere whose radius is about 0.4 of its atom's shortest bond, so a change in that bond at the face changes the value by that alone.", "The cut breaks 12.9 Ag–F (2.13 to 2.48 Å) bonds per nm², for the two new faces together.", "The slab's two sides differ, so its energy and stress are their means, and any pair of numbers is in the order of the terminations.", "With a U, the d or f electrons at a face may have several states, and no other was sought.", "The slab is bare and stoichiometric. A learned potential (PET-OMat) chose its cut and starting positions, from which r²SCAN+U relaxed it, with its middle held. A reconstruction may have been missed.", "The remaining notes are on the crystal's structure and ground state.", "r²SCAN+U can choose the wrong magnetic order, or give one to a crystal that really has none."], "caution": "The crystal's structure or ground state is in some doubt; see the notes after the results.", "structure": {"cell": {"a": 5.15, "b": 9.064, "c": 9.491, "beta": 92.06}, "sites": [["Ag", "4a", 0, 0, 0], ["Mg", "4e", 0, 0.3154, 0.25], ["Ni", "4e", 0, 0.6491, 0.25], ["F", "8f", 0.1566, 0.4826, 0.3625], ["F", "8f", 0.1797, 0.1557, 0.366], ["F", "8f", 0.1903, 0.1999, 0.8585]], "relaxed_in": "r²SCAN+U (U = 2.4 eV on Ni)", "starting_structure": "a calculated one from the Alexandria database", "slab": {"atoms": 108, "thickness_A": 28.5, "surface_cell": {"a": 5.15, "b": 9.06, "gamma": 90.0}}}, "values": {"mean_surface_energy_J_per_m2": 0.72, "ionisation_energy_eV": [9.49, 6.41], "electron_affinity_eV": [8.97, 5.89], "ionisation_energy_hse06_eV": [10.66, 7.69], "electron_affinity_hse06_eV": [8.62, 5.65], "filled_surface_states_above_valence_top_eV": 0.38, "mean_tensile_surface_stress_averaged_over_directions_N_per_m": -0.7, "outer_atoms_move_out_from_slab_middle_A": [{"F": -0.14}, {"Ag": -0.45}], "moment_within_spheres_of_topmost_atoms_μB": [{"Ni": 0.9, "Ag": 0.57}, {"Ni": 1.7, "Ag": 0.01}], "their_moment_within_spheres_in_the_crystal_μB": [{"Ni": 1.69, "Ag": 0.58}, {"Ni": 1.69, "Ag": 0.58}]}, "ground_state": {"method": "r²SCAN+U", "program": "dft", "energy_above_hull_meV_per_atom": 45, "magnetic_order": "ferrimagnetic", "kind_of_order_is_decided_in_this_method": false}, "notes_on_the_results": {"notes": ["Another cut of this face gives 0.67 J/m².", "The remaining notes are on the crystal's structure and ground state.", "The crystal's relaxation began in space group P-31c with 18 atoms in the primitive cell, and didn't keep that symmetry.", "The magnetic order is undecided, since the lowest states are too close to rank with confidence.", "The gap depends on the order: in r²SCAN+U and on the same k-points, another state, with opposed spins and no net moment, has a gap that is 0.16 eV wider.", "The crystal has moments on Ag, which has no U, and in our tests on such compounds the gap in r²SCAN+U was typically a third of HSE06's."]}, "run_times": {"this_property": ["The learned potential PET-OMat, first guess at the structure, which DFT may not use (36 atoms): 10 s on 4 vCPUs (AMD EPYC).", "The learned potential PET-OMat, screening and relaxations of candidate slabs, 4 runs: from 2.1 min (at most 96 atoms, 1 face) to 9.7 min (at most 200 atoms, 11 faces) on 16 vCPUs, summing to 17 min.", "r²SCAN+U relaxation in a fixed cell, 8 runs (spin-polarised, cell with vacuum): from 1.9 min (108 atoms, 15 k-points, 3 steps) to 14 min (108 atoms, 15 k-points, 5 steps) on 16 vCPUs, summing to 42 min.", "r²SCAN+U single point, 16 runs (spin-polarised): from 31 s (36 atoms, 72 k-points) to 10 min (108 atoms, 24 k-points, cell with vacuum) on 16 vCPUs, summing to 50 min.", "r²SCAN+U single point with band energies, 5 runs (spin-polarised): from 6 s (18 atoms, 108 k-points, bands at 1 k-point) to 13 min (108 atoms, 24 k-points, bands at 22 k-points, cell with vacuum) on 16 vCPUs, summing to 32 min.", "r²SCAN+U single point with band energies (18 atoms, 32 k-points, bands at 1 k-point, spin-polarised): 19 s on 4 vCPUs (Intel Xeon).", "HSE06 single point with band energies (18 atoms, 32 k-points, bands at 3 k-points, spin-polarised): 63 s on 16 vCPUs (AMD EPYC).", "HSE06 single point, 4 runs (72 atoms, 8 k-points, spin-polarised, cell with vacuum): 9.7 to 17 min each on 16 vCPUs, summing to 59 min.", "Together these used 54 vCPU-hours.", "These runs were for 4 cuts of its faces together."]}}